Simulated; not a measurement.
{"formula": "C20H10La2O18", "space_group": "P-1", "property": "relaxed structure and formation energy", "method": {"name": "r²SCAN+rVV10", "program": "dft", "known_error": "On molecular and organic crystals with hydrogen in our tests, none with a Hubbard U, it put 14 formation energies 0.1 eV per atom below their measured enthalpies, and made volumes 5% too small, on average. Its competing phases and elements may have used any of our builds. Put on one zero, their energies agreed within 0.13 meV per atom in nine of ten, but about one magnetic run in fifty ended in another state."}, "notes": ["The hull is built from a list of measured and predicted phases of these elements, in the same method. Most of those were relaxed by a learned potential and then loosely by DFT, which in a few left the potential's cell as it was.", "The formation energy leaves out zero-point energy, which matters with so much hydrogen.", "An organic compound can lie far above the hull and still keep, since its bonds change only over high barriers.", "The groups are judged by their atoms' distances, and leave out bonds to metals.", "A label such as H1 counts that element's sites, in the structure's order.", "The formation energy is relative to double hcp La, H₂ molecules, graphite and O₂ molecules.", "Our list of phases has no other structure of this formula, so none was compared.", "The gap in r²SCAN+rVV10 is typically 20 to 30% too narrow, by our tests."], "values": {"formation_energy_eV_per_atom": -1.044, "energy_above_hull_meV_per_atom": 135, "cohesive_energy_eV_per_atom": 5.79, "band_gap_eV": 2.83, "gap_is_direct": true, "least_direct_gap_eV": 2.83, "density_g_per_cm3": 2.52, "volume_Å3_per_atom": 10.77, "magnetic_order": "none", "covalent_groups_of_non_metals_per_formula_unit": {"C10H4O8": 1, "H2O": 2, "C10H2O8": 1}, "dimensions_of_bonding": 3, "is_polar": false, "nearest_neighbours_Å": {"H–O": 0.97, "H–C": 1.08, "C–O": 1.23, "C–C": 1.39, "La–O": 2.45}, "neighbours": {"La": "9 O at 2.45 to 2.61 Å", "H1": "1 O at 1.00 Å, facing 1 O at 1.59 Å (O–H···O 166°)", "H2": "1 O at 0.97 Å, facing 1 O at 2.01 Å (O–H···O 161°)", "H3 and H5": "1 C at 1.08 Å", "H4": "1 O at 0.97 Å, facing 1 O at 1.87 Å (O–H···O 158°)", "C1, C2, C5 and C6": "2 O at 1.23 to 1.31 Å (121 to 125° apart) and 1 C at 1.48 to 1.52 Å", "C3 and C7": "1 H at 1.08 Å and 2 C at 1.39 to 1.40 Å (C–C–C 121 to 122°)", "C4, C8, C9 and C10": "3 C at 1.39 to 1.52 Å", "O1": "1 H at 1.00 Å and 1 C at 1.31 Å", "O2, O3, O6, O7, O8 and O9": "1 C at 1.23 to 1.27 Å and 1 La at 2.45 to 2.61 Å", "O4": "1 C at 1.28 Å and 2 La at 2.56 and 2.61 Å", "O5": "2 H at 0.97 Å (106° apart) and 1 La at 2.49 Å"}, "lowest_mixture_of_other_formulas": [{"formula": "H2O", "space_group": "R-3", "share_of_atoms": 0.3, "formation_energy_eV_per_atom": -1.067, "structure_is_from": "the Materials Project"}, {"formula": "C", "share_of_atoms": 0.3}, {"formula": "La2(CO3)3", "space_group": "I2_13", "share_of_atoms": 0.28, "formation_energy_eV_per_atom": -2.474, "structure_is_from": "our own calculations"}, {"formula": "CO2", "space_group": "Pa-3", "share_of_atoms": 0.12, "formation_energy_eV_per_atom": -1.384, "structure_is_from": "the Materials Project"}], "energy_above_that_mixture_meV_per_atom": 135}, "structure": {"cell": {"a": 6.408, "b": 9.372, "c": 9.532, "alpha": 88.87, "beta": 75.1, "gamma": 76.92}, "sites": [["La", "2i", 0.1446, 0.0592, 0.2793], ["H", "2i", -0.0185, 0.5709, 0.7436], ["H", "2i", 0.2882, 0.0007, 0.7836], ["H", "2i", 0.198, 0.5651, 0.3783], ["H", "2i", 0.2785, 0.0719, 0.6365], ["H", "2i", 0.3127, 0.338, 0.9013], ["C", "2i", 0.1672, 0.6191, 0.8518], ["C", "2i", 0.293, 0.2804, 0.4228], ["C", "2i", 0.3306, 0.5369, 0.4322], ["C", "2i", 0.3379, 0.5593, 0.9295], ["C", "2i", 0.3433, 0.7946, 0.4148], ["C", "2i", 0.391, 0.8188, 0.9724], ["C", "2i", 0.3942, 0.4082, 0.9465], ["C", "2i", 0.4005, 0.3916, 0.4657], ["C", "2i", 0.4278, 0.6456, 0.4651], ["C", "2i", 0.444, 0.6535, 0.9833], ["O", "2i", 0.0853, 0.5206, 0.8014], ["O", "2i", 0.1086, 0.7516, 0.8356], ["O", "2i", 0.1463, 0.3215, 0.3534], ["O", "2i", 0.1477, 0.8648, 0.4789], ["O", "2i", 0.1902, 0.0331, 0.7209], ["O", "2i", 0.2332, 0.8915, 0.068], ["O", "2i", 0.3504, 0.1482, 0.4524], ["O", "2i", 0.4546, 0.8394, 0.3024], ["O", "2i", 0.4853, 0.1272, 0.1291]], "relaxed_in": "r²SCAN+rVV10", "before_relaxation": {"source": "a measured one from the Crystallography Open Database", "space_group": "P-1", "cell": {"a": 6.441, "b": 9.447, "c": 9.632, "alpha": 88.52, "beta": 74.74, "gamma": 76.66}, "sites": [["La", "2i", 0.151, 0.0597, 0.2788], ["H", "2i", 0.004, 0.571, 0.763], ["H", "2i", 0.111, 0.129, 0.717], ["H", "2i", 0.2233, 0.5656, 0.3822], ["H", "2i", 0.265, 0.074, 0.672], ["H", "2i", 0.3291, 0.3523, 0.9041], ["C", "2i", 0.169, 0.6235, 0.8517], ["C", "2i", 0.3013, 0.2816, 0.4158], ["C", "2i", 0.3345, 0.5394, 0.4294], ["C", "2i", 0.3378, 0.5622, 0.9301], ["C", "2i", 0.3469, 0.7964, 0.4188], ["C", "2i", 0.3969, 0.8185, 0.9775], ["C", "2i", 0.3976, 0.4114, 0.9437], ["C", "2i", 0.404, 0.3933, 0.4621], ["C", "2i", 0.4299, 0.6448, 0.4668], ["C", "2i", 0.4446, 0.6525, 0.986], ["O", "2i", 0.0887, 0.5249, 0.8024], ["O", "2i", 0.1096, 0.7535, 0.8356], ["O", "2i", 0.1473, 0.3227, 0.3535], ["O", "2i", 0.159, 0.8711, 0.4881], ["O", "2i", 0.163, 0.052, 0.7279], ["O", "2i", 0.2329, 0.8935, 0.0664], ["O", "2i", 0.3683, 0.1497, 0.4387], ["O", "2i", 0.4545, 0.839, 0.3048], ["O", "2i", 0.4663, 0.1313, 0.1157]]}}, "measured": ["The calculation began from the structure of COD 2203593 (Acta Crystallographica E, 2004, doi:10.1107/S1600536804007779)."], "notes_on_the_results": {"notes": ["DFT reaches this structure both by itself and after a learned potential has taken the relaxation's first steps. No distortion of lower symmetry was looked for, except any that an order of spins or orbitals brings, so the crystal may be unstable against one.", "Through its 9 O, La shares an edge with 1 La. That count leaves out C.", "No moments survive from a start with parallel spins.", "The band gap is direct, at the zone-boundary point k = (0.5, 0, 0). The valence bands are as high at Γ, to within 0.01 eV. Here k is in the reciprocal axes of the conventional cell."]}, "run_times": {"relaxation_and_ground_state": ["The learned potential PET-MAD, first guess at the structure, which DFT may not use (50 atoms): 76 s on 4 vCPUs (AMD EPYC).", "r²SCAN+rVV10 single point, 3 runs (50 atoms): from 18 s (24 k-points, spin-polarised) to 27 s (90 k-points) on 16 vCPUs (AMD EPYC), summing to 64 s.", "r²SCAN+rVV10 relaxation, 2 runs (50 atoms): 28 s (24 k-points, 9 steps) and 33 s (12 k-points, 18 steps) on 16 vCPUs (AMD EPYC).", "r²SCAN+rVV10 single point with band energies, 2 runs (50 atoms, 24 k-points): 19 s (bands at 46 k-points) and 24 s (bands at 86 k-points) on 16 vCPUs (AMD EPYC).", "Together these used 50 vCPU-minutes."]}}